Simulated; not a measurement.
{"formula": "CsP7", "space_group": "Pbcm", "property": "orbital make-up of the electronic states", "method": {"name": "r²SCAN+rVV10, with Löwdin's projections of the states", "program": "our DFT code", "known_error": "In our tests on 61 crystals, our DFT code and VASP agreed within 0.05 eV on a centre and 1 point on a share nine times in ten, but another choice of orbitals often changes a share by 10 to 60% of itself, and typically moves a centre by 0.1 eV, or by 0.3 for an early metal's d and 0.7 for a metal's p."}, "notes": ["Our DFT code projects the states on free atoms' orbitals, made orthogonal by Löwdin's method, and our own script averages over energy, so counts and shares are approximate.", "A shell's centre is the mean energy of the middle 80% of its filled states, over all its element's atoms, and its marks are the means around their 10% and 90% points. Its count includes its share of the bonds, so a formally empty shell has one too.", "Energies are from the valence-band top, and states are counted down to −17 eV. A shell may have gaps between its marks, so its centre is a mean and needn't be a level. Weight in a distant band can pull a mark far out, and the centre too.", "The shares of the highest filled and the lowest empty state are means over any states that are degenerate with them. Those within 0.3 eV can differ, since a flatter band nearby can outweigh that state.", "The rest of the states lies in shells that aren't named, such as most elements' outer s, or in no orbital, as between the atoms. Most metals' empty p shells aren't projected on, so their neighbours' counts and shares take in part of that weight.", "The empty d shell of Cs isn't projected on, so the other atoms' shares take in part of that weight.", "These states are calculated without spin–orbit coupling, which would split Cs 5p.", "The remaining notes are on the crystal's structure and ground state.", "The gap in r²SCAN+rVV10 is typically 20 to 30% too narrow, by our tests."], "structure": {"cell": {"a": 9.086, "b": 9.469, "c": 9.708}, "sites": [["Cs", "4c", 0.2132, 0.25, 0], ["P", "4d", 0.0836, 0.686, 0.25], ["P", "4d", 0.2516, 0.5283, 0.25], ["P", "4d", 0.4419, 0.6624, 0.25], ["P", "8e", 0.1646, 0.6242, 0.6348], ["P", "8e", 0.3964, 0.6772, 0.5898]], "relaxed_in": "r²SCAN+rVV10", "starting_structure": "a calculated one from the Materials Project"}, "values": {"filled_shells": {"Cs 5p": {"electrons_per_atom": 6.0, "centre_eV": -8.83, "lower_mark_eV": -9.2, "upper_mark_eV": -8.3}, "P 3p": {"electrons_per_atom": 3.4, "centre_eV": -3.99, "lower_mark_eV": -10.2, "upper_mark_eV": -1.3}}, "shares_within_0.3_eV_of_the_valence_band_top_percent": {"P 3p": 96, "the rest": 4}, "shares_within_0.3_eV_of_the_conduction_band_bottom_percent": {"P 3p": 70, "the rest": 30}, "shares_of_the_highest_filled_state_percent": {"P 3p": 97, "the rest": 3}, "shares_of_the_lowest_empty_state_percent": {"P 3p": 67, "the rest": 33}}, "ground_state": {"method": "r²SCAN+rVV10", "program": "our DFT code", "energy_above_hull_meV_per_atom": 0, "magnetic_order": "none"}, "notes_on_the_results": {"notes": ["The highest energy at which Cs 5p holds most of the states is −8.48 eV, with no empty range between that and the next filled states."]}, "run_times": {"this_property": ["Our DFT code, r²SCAN+rVV10 single point with density of states (32 atoms, 3×3×3 k-mesh, 6×6×6 k-mesh for the density of states): 62 s on 16 vCPUs (AMD EPYC)."]}}